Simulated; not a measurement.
{"formula": "BiGaTeO6", "space_group": "P312", "property": "Seebeck coefficient against doping and temperature", "of": {"carriers": "holes"}, "method": {"name": "Boltzmann equation at a constant relaxation time, on HSE06's bands with spin–orbit coupling, as our own script fitted them to its levels and r²SCAN's", "program": "The DFT code and BoltzTraP2 26.3.1"}, "notes": ["BoltzTraP2 interpolated the bands from 149 k-points that symmetry leaves distinct, and misses further points near the edges by about 1 meV.", "Each mass is that of one parabolic band with as many holes and the same conductivity or Seebeck coefficient.", "The values without an axis are for grains of all orientations side by side.", "While one sign of carrier conducts, the coefficient depends on how the relaxation time changes with energy, and not on its length. The second set of values has scattering in proportion to the density of states, which in doped crystals missed measurements by more, nearly always falling short, and sometimes had the wrong sign.", "Doping only moves the Fermi level in the static crystal's bands, which is crude at 10²¹ per cm³. Phonon drag and polarons are left out, and whether the crystal can be so doped or so heated isn't calculated.", "The remaining notes are on the crystal's structure and ground state.", "With spin–orbit coupling a gap in r²SCAN is usually too narrow, so it needn't be nearer the real one than the gap without."], "caution": "Some of these results are doubtful; see the notes after them.", "values": {"net_doping_per_cm3": [1e+18, 1e+19, 1e+20, 1e+21], "seebeck_coefficient_microvolt_per_K": {"300 K": [478, 284, 118, 40], "600 K": [580, 383, 198, 86], "900 K": [650, 452, 263, 124]}, "seebeck_coefficient_with_scattering_by_density_of_states_microvolt_per_K": {"300 K": [417, 226, 76, 2], "600 K": [514, 317, 137, 13], "900 K": [570, 373, 183, 37]}, "seebeck_coefficient_by_axis_microvolt_per_K": {"a": {"300 K": [478, 284, 118, 41], "600 K": [579, 383, 198, 85], "900 K": [649, 452, 262, 123]}, "c": {"300 K": [478, 284, 118, 40], "600 K": [580, 384, 199, 87], "900 K": [650, 453, 263, 125]}}, "conductivity_over_relaxation_time_1e18_per_ohm_m_s": {"300 K": [0.048, 0.48, 4.5, 34], "600 K": [0.044, 0.43, 4.2, 33], "900 K": [0.039, 0.39, 3.8, 32]}, "conductivity_over_relaxation_time_by_axis_1e18_per_ohm_m_s": {"a": {"300 K": [0.04, 0.4, 3.7, 28], "600 K": [0.036, 0.36, 3.4, 27], "900 K": [0.032, 0.32, 3.1, 26]}, "c": {"300 K": [0.065, 0.65, 6.0, 47], "600 K": [0.059, 0.59, 5.7, 45], "900 K": [0.054, 0.53, 5.2, 43]}}, "fermi_level_below_the_valence_band_top_eV": {"300 K": [-0.08, -0.02, 0.08, 0.31], "600 K": [-0.22, -0.1, 0.04, 0.29], "900 K": [-0.38, -0.2, -0.01, 0.26]}, "conductivity_mass_in_electron_masses": {"300 K": [0.58, 0.59, 0.63, 0.82], "600 K": [0.65, 0.65, 0.67, 0.84], "900 K": [0.71, 0.72, 0.74, 0.89]}, "seebeck_mass_in_electron_masses": {"300 K": [0.89, 0.89, 0.95, 1.4], "600 K": [0.98, 0.98, 1.0, 1.5], "900 K": [1.1, 1.1, 1.2, 1.6]}, "highest_power_factor_over_relaxation_time_1e10_W_per_m_K2_s": {"300 K": 6.2, "600 K": 24, "900 K": 49}, "doping_at_that_power_factor_per_cm3": {"300 K": 9e+19, "600 K": 1e+21, "900 K": 1e+21}, "seebeck_coefficient_at_that_power_factor_microvolt_per_K": {"300 K": 127, "600 K": 86, "900 K": 124}, "with_a_coefficient_of_at_least_100_microvolt_per_K": {"highest_power_factor_over_relaxation_time_1e10_W_per_m_K2_s": {"600 K": 21}, "doping_at_that_power_factor_per_cm3": {"600 K": 6e+20}, "seebeck_coefficient_at_that_power_factor_microvolt_per_K": {"600 K": 101}}, "gap_of_these_bands_eV": 2.98}, "structure": {"cell": {"a": 5.163, "c": 5.01}, "sites": [["Bi", "1a", 0, 0, 0], ["Ga", "1d", "1/3", "2/3", 0.5], ["Te", "1f", "2/3", "1/3", 0.5], ["O", "6l", 0.3741, 0.0073, 0.2854]], "relaxed_in": "r²SCAN", "starting_structure": "a calculated one from the Open Quantum Materials Database"}, "ground_state": {"method": "r²SCAN", "program": "dft", "energy_above_hull_meV_per_atom": 0, "magnetic_order": "none"}, "notes_on_the_results": {"notes": ["The bands are r²SCAN's, corrected by a fit to HSE06's own levels at 43 k-points. Near the edges the fit misses a point that is left out of it by about 2 meV, on average.", "The bands have a gap of 2.98 eV, against a gap of 2.37 eV in r²SCAN with spin–orbit coupling.", "Within 0.3 eV of their top, the valence bands have maxima at a point near k = (0.33, 0.33, 0.17) (2 valleys). Here k is in the reciprocal axes of the conventional cell. Valleys with a barrier of under 15 meV between them count as one.", "The highest power factor is sought among the dopings of 10¹⁷ to 10²¹ per cm³ that give the coefficient the carriers' own sign, and leave the Fermi level within 0.5 eV of the gap. At 600 and 900 K it is still rising at one of those limits. At 600 K its coefficient is under 100 μV/K in size, so the carriers' own conduction of heat would leave a poor thermoelectric.", "The remaining notes are on the crystal's structure and ground state.", "Without spin–orbit coupling, a wide gap in r²SCAN of an oxide of Bi is typically within about 10% of the measured edge of absorption."], "on_the_method": {"known_error": "In our only tests with gaps over 1 eV in r²SCAN, on three oxides and TiCoSb, whose gaps reach 2.2 eV, it fell short of all 14 measured coefficients, typically by a third."}}, "run_times": {"this_property": ["r²SCAN+SOC single point with band energies, 2 runs (9 atoms, 96 k-points): 14 s (bands at 52 k-points) and 22 s (bands at 112 k-points) on 16 vCPUs (AMD EPYC).", "r²SCAN+SOC single point with band energies, 4 runs (9 atoms, 96 k-points): from 18 s (bands at 4 k-points) to 23 s (bands at 18 k-points) on 4 vCPUs (AMD EPYC), summing to 83 s.", "Gaussian-process model of a hybrid's correction to the bands, 3 runs: 1 s each on 4 vCPUs, summing to 3 s.", "HSE06+SOC single point with band energies, 2 runs (9 atoms, 4×4×4 k-mesh, light settings): 96 s (bands at 18 k-points) and 96 s (bands at 12 k-points) on 16 vCPUs (AMD EPYC).", "BoltzTraP2, band interpolation and Boltzmann transport (9 atoms, 6 bands, 149 irreducible k-points): 6 s on 4 vCPUs (Intel Xeon).", "BoltzTraP2, band interpolation and search for valleys (9 atoms, 6 bands, 149 irreducible k-points): 3 s on 4 vCPUs (Intel Xeon).", "Together these used 67 vCPU-minutes."]}}